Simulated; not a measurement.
{"formula": "Sr2Pt4InBi3", "space_group": "P-4m2", "property": "optical response and colour of a metal", "method": {"name": "r²SCAN+rVV10", "program": "dft", "known_error": "In our tests on 21 metals, its reflectance near 633 nm missed the measured one by 4 percentage points in the median, but by 19 to 28 in copper, TiN and AuAl₂, and in an earlier test by 38 in VN."}, "notes": ["The spectrum is that of independent particles, without local fields or spin–orbit coupling. The free electrons' damping isn't calculated, but taken as 0.1 eV. The transitions between bands are smeared by 0.1 eV, and their lifetimes, which would smooth peaks and dips, are left out.", "A reflectance is a flat surface's at normal incidence, and the colour is that of its mirror reflection in daylight. They and ε are means over polarisations. The film is free-standing and has that mean ε, and the sunlight is AM1.5G. The sphere is far smaller than the wavelength, and a value for a range is a mean over photon energy.", "The lowest plasmon is taken as the first energy at which ε₁ rises through zero with an ε₂ under 2, or under 5 if that zero is sharp. The strongest peak of energy loss can lie far higher. Over 8 eV ε₁ often grazes zero, so the plasmon can be many eV wide, and another zero could have counted. Its energy hasn't been tested against measurement."], "structure": {"cell": {"a": 4.773, "c": 10.805}, "sites": [["Sr", "2g", 0, 0.5, 0.2389], ["Pt", "1a", 0, 0, 0], ["Pt", "1b", 0.5, 0.5, 0], ["Pt", "2g", 0, 0.5, 0.6238], ["In", "1c", 0.5, 0.5, 0.5], ["Bi", "1d", 0, 0, 0.5], ["Bi", "2g", 0, 0.5, 0.8735]], "relaxed_in": "r²SCAN+rVV10", "starting_structure": "a calculated one from the Alexandria database"}, "values": {"unscreened_plasma_energy_of_free_electrons_eV": 4.13, "least_unscreened_plasma_energy_over_polarisations_eV": 2.62, "polarisation_of_plasmon_and_onset": "across c", "lowest_plasmon_eV": 11.55, "interband_onset_eV": null, "reflectance_percent": {"450 nm": 40, "550 nm": 51, "633 nm": 57, "650 nm": 57}, "permittivity_at_633_nm": {"ε1": -4.8, "ε2": 16}, "interband_ε2": {"0.5 eV": 58, "0.75 eV": 35, "1 eV": 29, "1.25 eV": 19, "1.5 eV": 19, "2 eV": 15, "3 eV": 9.3, "5 eV": 7.7}, "plasmonic_quality_−ε1/ε2_at_633_nm": 0.3, "colour_CIELAB": {"L*": 77, "a*": 1, "b*": 12, "C*": 12}, "sunlight_absorbed_by_an_opaque_piece_percent": 43, "daylight_through_a_10_nm_film_percent": 35, "width_of_hyperbolic_range_eV": 0.0, "absorption_of_a_small_sphere_in_water_um2_per_um3": {"400 to 700 nm": 23, "700 to 1350 nm": 6.8}, "mean_interband_ε2_from_800_to_2500_nm": 29}, "ground_state": {"method": "r²SCAN+rVV10", "program": "dft", "energy_above_hull_meV_per_atom": 68, "magnetic_order": "none"}, "notes_on_the_results": {"notes": ["The free electrons' plasma energy is 4.13 eV (4.7 across c and 2.6 along c). The plasmon is given for light polarised across c, where the crystal conducts best. That polarisation's ε₁ first rises through zero at 3.54 eV, but with an ε₂ of 7.4 that is too damped to count as a plasmon. The lowest zero that is sharp, or has little loss, is the plasmon at 11.55 eV.", "For light polarised across c, the ε₂ of the transitions between bands is already over 1 at 0.3 eV, the lowest energy that is looked at, so no onset is given. A clear window, in which it stays under 1 just above the plasmon, is looked for only where the plasmon lies under 5 eV.", "At 633 nm, depending on the polarisation, it reflects 56% across c and 60% along c, a contrast of 4 points.", "The absorption of a small sphere of it in water has no strong, clear peak between 0.5 and 5 eV, but rises to 56 μm² per μm³ by 5 eV. The sphere's plasmon needs ε₁ near −3.5 and a small ε₂.", "From 2.63 eV to 3.53 eV, ε₁ is negative for one polarisation and positive for another, and that is the widest of several such stretches. But to count as hyperbolic it has to be larger in size than ε₂ in both, and no such range is 0.05 eV wide. Within that stretch it comes nearest at 2.69 eV, where ε is −1.4 + 10i across c and 0.88 + 6.2i along c."]}, "run_times": {"this_property": ["r²SCAN+rVV10 single point with independent-particle optics (10 atoms, 256 k-points, 128-point k-mesh for the optics, 177 bands, k·p interpolation between the k-points): 2.4 min on 4 vCPUs (AMD EPYC)."]}}